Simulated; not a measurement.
{"material": "amorphous SiO₂/largely crystalline HfO₂ with an oxide layer of 75% U and 25% Al", "family": "dipole layers between amorphous silica and largely crystalline hafnia", "design": {"dopant": "U", "codopant": "Al", "share": 25}, "added_cations_1e14_per_cm2": {"Al": 1.81, "U": 5.44}, "method": "Learned potentials made this structure. NEP89 quenched the two films, and PET-MAD relaxed them, and then, with every mass set to 25 u, melted the middle of the stack at 5000 K, held it at 3200 K for 4.5 ps, cooled it to 1400 K in 9 ps and then to 100 K, and relaxed it. r²SCAN at 500 eV (PAW, Γ point, dipole correction) then relaxed it for up to 12 steps, towards 0.12 eV/Å. Atoms tagged 0 stayed where the potentials put them, and those tagged 2 moved as one body. The undoped stacks' and crystalline oxides' values were calculated beforehand in the DFT code, with the same PAW files. A threshold shift is the vacuum step of a blank, which is the same stack with a layer of HfO₂, less this stack's.", "check_against_measurements": "This method missed its check: for six elements, differences between mean shifts were 0.32 V off, where 0.25 was allowed and predicting no change gives 0.44. That supports a large change's direction, and not its size. The other quantities are unchecked. Measured with Al alone, in other stacks: +40 mV for each 10¹⁴/cm² (Suarez-Segovia et al., IEEE Electron Device Letters), and +0.12 V for 0.56 nm of its oxide (Zheng et al., IEEE Transactions on Electron Devices, 2022). No measured shift was compared for U.", "limits": "There is no silicon channel, gate metal or fixed charge, and the layer was put at the interface by hand. The potentials have no explicit long-range electrostatics. PET-MAD's energies favour large dipoles more than r²SCAN's do, so it probably exaggerates differences between layers. The slab's free faces can set its gap. The melt's height is fixed by an assumed volume for each oxide, which the added thickness mostly repeats.", "note": "This is one small glass. Its step scatters from glass to glass by 0.6 to 1.2 V, depending on the layer, so only the mean of many is a prediction. A state's shares are as the DFT code divides it among the atoms, and another division would give other shares.", "zero_of_the_shifts": "The blank only adds HfO₂ to HfO₂, which should shift nothing, yet its vacuum step lies 0.26 ± 0.05 V from that of the stack with no layer, for an unknown cause. So the zero of these shifts is unsure by about that much, and those from the blank were mostly more negative than the measured ones. This layer's mean shift is negative from the blank and positive from the stack with no layer, so the calculation doesn't show which way it moves a threshold.", "threshold_shift_of_all_cells_V": {"mean": -0.113, "standard_error": 0.063, "cells": 118, "mean_from_the_stack_with_no_layer": 0.161}, "r2SCAN": {"vacuum_step_hafnia_less_silica_eV": -0.628, "slab_gap_eV": 1.07, "highest_filled_state_shares": {"O": 0.93, "Si": 0.0, "Hf": 0.06, "Al": 0.0, "U": 0.01}, "lowest_empty_state_shares": {"O": 0.1, "Si": 0.0, "Hf": 0.0, "Al": 0.0, "U": 0.9}, "threshold_shift_V": -0.957, "largest_force_left_eV_per_angstrom": 0.063, "dopants": {"Al": {"effective_coordination_number": 3.91, "oxygen_bond_angstrom": 1.778, "share_of_its_oxygens_on_Si": 0.25, "share_of_its_oxygens_on_Hf": 0.75}, "U": {"effective_coordination_number": 5.0, "oxygen_bond_angstrom": 2.056, "share_of_its_oxygens_on_Si": 0.17, "share_of_its_oxygens_on_Hf": 0.62}}, "Si_O_Si_bridges": 44, "oxygens_on_one_Si": 8, "O_O_bonds": 0}, "structure_from_the_learned_potentials": {"cell_angstrom": [10.5, 10.5, 30.0], "elements": "O O Si O O O O Si O O O Si O O O Si O Si Si O O O O O O O Si O Si Si O O O Si O O Si O Si O Si O O O O Si O O Si O Si O O O O Si O O Si O O Si Si O O Si Si O Si Si O O O Hf O Hf O Hf Hf Hf Hf Hf O O O O O Hf O O O O O O O Hf O Hf O Hf O Hf O O Hf O Hf O Hf O O O Hf O O O O Hf O O O O O Hf O Hf Hf O O O Hf O Hf O O O O Hf O Hf O O O O O Al Al O O U U O O O O O O O O O U O O O U O U U O O O O O", "tags": "01110110011110011111010011011001010100000110011000001100011110110000110111122212122222121112121122212221112212111122212212121121121111112222212111111111111111111111111111111", "positions_angstrom": [[8.967, 6.445, 8.383], [7.483, 1.836, 20.91], [1.373, 3.516, 11.941], [4.874, 7.044, 9.738], [9.405, 0.626, 8.269], [8.897, 6.28, 12.555], [9.12, 4.774, 10.465], [9.169, 3.607, 6.514], [5.308, 5.463, 5.555], [6.543, 1.492, 10.871], [1.63, 0.919, 14.973], [7.73, 7.309, 12.096], [5.521, 9.483, 10.812], [7.286, 8.563, 8.147], [1.901, 3.538, 7.796], [0.21, 0.932, 11.858], [8.434, 10.33, 10.693], [2.048, 4.361, 9.157], [9.67, 10.265, 9.611], [3.151, 9.244, 9.923], [4.008, 9.13, 7.636], [3.634, 4.732, 9.392], [6.119, 5.39, 7.988], [0.86, 5.498, 9.056], [7.732, 8.684, 12.958], [0.014, 10.27, 12.943], [3.455, 10.267, 8.631], [7.954, 3.814, 12.868], [4.361, 8.332, 10.608], [6.698, 5.622, 6.436], [3.082, 10.198, 5.474], [0.503, 0.286, 10.389], [2.336, 0.606, 7.807], [7.942, 1.1, 11.608], [7.866, 4.524, 6.089], [1.398, 1.927, 12.4], [9.377, 0.523, 6.642], [7.292, 7.122, 6.08], [1.704, 3.716, 6.193], [3.676, 7.601, 5.34], [1.979, 0.696, 6.212], [4.008, 7.716, 12.084], [6.33, 6.519, 12.267], [3.804, 6.419, 7.52], [4.608, 0.813, 9.154], [3.262, 4.514, 13.947], [7.596, 1.19, 13.223], [8.884, 2.026, 6.19], [8.414, 7.812, 9.057], [9.402, 3.874, 8.099], [4.685, 5.792, 8.711], [0.396, 0.261, 6.065], [0.076, 4.244, 12.528], [1.532, 3.41, 10.346], [2.661, 4.949, 5.63], [9.754, 5.168, 9.004], [0.123, 4.007, 5.832], [2.644, 4.308, 12.475], [7.693, 2.676, 14.056], [4.439, 5.6, 13.76], [7.844, 7.552, 10.511], [7.172, 8.71, 6.513], [9.09, 4.729, 12.105], [4.114, 0.974, 11.873], [8.358, 9.813, 6.144], [4.127, 9.036, 6.019], [3.829, 6.07, 5.937], [2.122, 2.226, 5.636], [5.031, 6.954, 13.118], [5.185, 0.594, 10.697], [5.762, 9.239, 5.847], [9.76, 8.726, 9.155], [9.251, 4.437, 19.111], [7.434, 3.22, 19.476], [0.404, 5.368, 17.301], [3.973, 9.608, 23.125], [0.472, 5.727, 24.605], [2.22, 1.772, 24.228], [1.877, 1.239, 17.069], [7.469, 4.364, 23.135], [5.609, 6.142, 20.611], [2.222, 7.024, 24.233], [9.212, 5.774, 22.654], [7.474, 8.172, 24.66], [9.209, 0.524, 22.642], [0.471, 8.17, 24.656], [2.462, 2.155, 18.765], [0.471, 4.361, 23.131], [6.91, 8.475, 16.676], [9.147, 6.194, 15.434], [3.934, 1.898, 20.74], [5.724, 8.494, 22.844], [7.532, 9.819, 20.963], [2.22, 5.773, 22.65], [7.888, 3.457, 17.325], [1.829, 6.459, 16.283], [7.469, 2.919, 24.658], [7.471, 9.61, 23.125], [9.218, 3.248, 22.842], [9.243, 6.023, 20.491], [9.22, 8.494, 22.841], [0.47, 9.609, 23.127], [7.466, 0.477, 24.6], [0.382, 4.642, 21.04], [9.085, 1.647, 16.788], [8.985, 2.72, 15.05], [9.217, 1.773, 24.228], [5.719, 3.247, 22.844], [2.264, 0.583, 20.488], [5.722, 5.776, 22.652], [3.945, 9.95, 20.964], [4.162, 4.559, 21.033], [0.623, 3.444, 19.252], [5.744, 2.181, 19.031], [3.973, 0.474, 24.598], [2.223, 3.244, 22.839], [0.471, 2.917, 24.651], [9.243, 0.524, 20.528], [5.718, 0.524, 22.64], [3.972, 8.169, 24.656], [0.375, 2.644, 17.287], [2.221, 8.494, 22.841], [7.479, 7.193, 20.683], [5.723, 7.023, 24.238], [9.344, 9.511, 18.946], [4.08, 3.385, 19.344], [5.719, 1.77, 24.228], [3.862, 7.094, 20.748], [0.447, 1.884, 20.441], [0.463, 0.477, 24.598], [5.676, 0.692, 20.54], [4.372, 3.877, 17.09], [2.168, 6.124, 20.579], [6.145, 10.004, 18.889], [1.784, 10.26, 18.565], [8.573, 6.868, 18.445], [7.468, 5.727, 24.616], [9.22, 7.024, 24.237], [3.968, 2.916, 24.658], [3.971, 4.361, 23.132], [2.218, 0.522, 22.645], [8.782, 1.657, 18.797], [3.971, 5.726, 24.607], [2.27, 4.523, 19.353], [3.875, 3.026, 14.306], [4.845, 2.754, 15.841], [0.348, 9.368, 18.024], [0.966, 8.237, 16.843], [5.634, 7.93, 14.283], [7.377, 8.498, 18.874], [0.631, 9.182, 14.68], [6.631, 5.685, 16.462], [3.767, 7.042, 15.87], [9.28, 8.914, 15.061], [0.507, 9.962, 21.051], [3.785, 1.337, 16.229], [0.448, 7.068, 20.191], [5.664, 7.366, 18.845], [7.471, 4.621, 20.996], [7.681, 0.394, 15.94], [8.909, 5.134, 16.86], [6.371, 2.83, 14.963], [1.171, 7.318, 14.486], [9.392, 1.898, 11.61], [7.025, 9.354, 14.869], [5.18, 0.092, 14.301], [3.415, 0.808, 13.918], [4.914, 6.062, 17.189], [5.733, 4.813, 19.028], [3.177, 6.32, 18.05], [0.017, 0.148, 16.747], [2.598, 9.445, 13.887], [2.238, 4.868, 15.11]]}, "structure_after_r2SCAN": {"cell_angstrom": [10.5, 10.5, 30.0], "elements": "O O Si O O O O Si O O O Si O O O Si O Si Si O O O O O O O Si O Si Si O O O Si O O Si O Si O Si O O O O Si O O Si O Si O O O O Si O O Si O O Si Si O O Si Si O Si Si O O O Hf O Hf O Hf Hf Hf Hf Hf O O O O O Hf O O O O O O O Hf O Hf O Hf O Hf O O Hf O Hf O Hf O O O Hf O O O O Hf O O O O O Hf O Hf Hf O O O Hf O Hf O O O O Hf O Hf O O O O O Al Al O O U U O O O O O O O O O U O O O U O U U O O O O O", "tags": "01110110011110011111010011011001010100000110011000001100011110110000110111122212122222121112121122212221112212111122212212121121121111112222212111111111111111111111111111111", "positions_angstrom": [[8.967, 6.445, 8.383], [7.715, 2.054, 20.795], [1.457, 3.538, 11.92], [4.887, 7.049, 9.737], [9.405, 0.626, 8.269], [9.002, 6.296, 12.539], [9.144, 4.77, 10.461], [9.169, 3.607, 6.514], [5.308, 5.463, 5.555], [6.629, 1.499, 10.824], [1.834, 1.089, 14.873], [7.835, 7.32, 12.09], [5.585, 9.501, 10.772], [7.286, 8.563, 8.147], [1.901, 3.538, 7.796], [0.315, 0.949, 11.803], [8.507, 10.313, 10.691], [2.053, 4.374, 9.144], [9.721, 10.25, 9.586], [3.178, 9.254, 9.935], [4.008, 9.13, 7.636], [3.634, 4.74, 9.39], [6.119, 5.39, 7.988], [0.86, 5.498, 9.056], [7.901, 8.706, 12.944], [0.159, 10.304, 12.921], [3.455, 10.267, 8.631], [8.047, 3.824, 12.817], [4.411, 8.357, 10.592], [6.698, 5.622, 6.436], [3.082, 10.198, 5.474], [0.57, 0.264, 10.346], [2.336, 0.606, 7.807], [8.032, 1.11, 11.554], [7.866, 4.524, 6.089], [1.491, 1.949, 12.348], [9.377, 0.523, 6.642], [7.292, 7.122, 6.08], [1.704, 3.716, 6.193], [3.676, 7.601, 5.34], [1.979, 0.696, 6.212], [4.099, 7.795, 12.096], [6.428, 6.57, 12.297], [3.804, 6.419, 7.52], [4.608, 0.813, 9.154], [3.374, 4.594, 13.881], [7.715, 1.187, 13.18], [8.884, 2.026, 6.19], [8.414, 7.812, 9.057], [9.402, 3.874, 8.099], [4.685, 5.792, 8.711], [0.396, 0.261, 6.065], [0.166, 4.27, 12.516], [1.558, 3.415, 10.328], [2.661, 4.949, 5.63], [9.754, 5.168, 9.004], [0.123, 4.007, 5.832], [2.74, 4.334, 12.424], [7.862, 2.684, 13.998], [4.539, 5.684, 13.707], [7.872, 7.565, 10.515], [7.172, 8.71, 6.513], [9.185, 4.748, 12.085], [4.231, 1.026, 11.862], [8.358, 9.813, 6.144], [4.127, 9.036, 6.019], [3.829, 6.07, 5.937], [2.122, 2.226, 5.636], [5.134, 7.056, 13.122], [5.262, 0.61, 10.658], [5.762, 9.239, 5.847], [9.777, 8.712, 9.132], [9.447, 4.663, 18.975], [7.667, 3.423, 19.368], [0.616, 5.452, 17.228], [4.23, 9.834, 22.997], [0.728, 5.953, 24.477], [2.477, 1.998, 24.101], [2.105, 1.38, 17.006], [7.725, 4.59, 23.007], [5.834, 6.355, 20.508], [2.478, 7.25, 24.105], [9.468, 6.0, 22.526], [7.73, 8.398, 24.532], [9.465, 0.75, 22.514], [0.727, 8.396, 24.528], [2.724, 2.331, 18.637], [0.727, 4.587, 23.003], [7.045, 8.557, 16.554], [9.379, 6.358, 15.351], [4.182, 2.143, 20.637], [5.98, 8.72, 22.717], [7.775, 10.029, 20.794], [2.476, 5.999, 22.522], [8.145, 3.604, 17.182], [2.009, 6.541, 16.226], [7.725, 3.145, 24.53], [7.727, 9.836, 22.998], [9.474, 3.474, 22.714], [9.529, 6.235, 20.384], [9.476, 8.72, 22.714], [0.726, 9.835, 22.999], [7.722, 0.703, 24.472], [0.607, 4.86, 20.882], [9.305, 1.772, 16.707], [9.206, 2.683, 14.905], [9.473, 1.999, 24.1], [5.976, 3.473, 22.716], [2.52, 0.793, 20.383], [5.979, 6.002, 22.524], [4.209, 10.182, 20.816], [4.377, 4.808, 20.893], [0.845, 3.664, 19.088], [5.976, 2.401, 18.899], [4.229, 0.7, 24.47], [2.479, 3.47, 22.711], [0.728, 3.143, 24.523], [9.529, 0.763, 20.419], [5.974, 0.75, 22.512], [4.228, 8.395, 24.528], [0.605, 2.743, 17.162], [2.478, 8.72, 22.713], [7.727, 7.427, 20.557], [5.979, 7.249, 24.11], [9.582, 9.747, 18.853], [4.302, 3.6, 19.23], [5.975, 1.996, 24.1], [4.112, 7.332, 20.642], [0.705, 2.111, 20.298], [0.719, 0.703, 24.47], [5.9, 0.925, 20.415], [4.59, 4.121, 16.953], [2.455, 6.325, 20.443], [6.362, 10.214, 18.745], [2.034, 10.414, 18.476], [8.864, 7.119, 18.338], [7.724, 5.953, 24.488], [9.476, 7.25, 24.11], [4.224, 3.142, 24.53], [4.228, 4.587, 23.004], [2.474, 0.748, 22.518], [9.051, 1.892, 18.715], [4.227, 5.952, 24.479], [2.502, 4.698, 19.219], [4.079, 3.154, 14.24], [5.057, 2.932, 15.768], [0.605, 9.486, 18.0], [1.187, 8.346, 16.806], [5.773, 8.056, 14.258], [7.618, 8.739, 18.855], [0.82, 9.321, 14.692], [6.878, 5.839, 16.341], [3.945, 7.111, 15.737], [9.448, 9.027, 15.022], [0.768, 10.185, 20.915], [4.017, 1.484, 16.135], [0.73, 7.281, 20.017], [5.893, 7.587, 18.748], [7.716, 4.852, 20.857], [7.871, 0.462, 15.939], [9.059, 5.388, 16.82], [6.576, 2.872, 14.93], [1.281, 7.455, 14.458], [9.484, 1.901, 11.553], [7.233, 9.447, 14.808], [5.362, 0.187, 14.229], [3.614, 0.914, 13.916], [5.153, 6.302, 17.096], [5.953, 5.042, 18.899], [3.395, 6.519, 17.973], [0.262, 0.236, 16.648], [2.799, 9.535, 13.973], [2.332, 4.952, 15.026]]}, "run_times": ["melt and quench of 2 cells with the learned potential PET-MAD, 64 runs (173 atoms): 2,999 to 6,741 s each on 4 vCPUs (AMD EPYC, Intel Xeon).", "r²SCAN relaxation, 126 runs (173 atoms): 633 to 6,068 s each on 16 vCPUs (AMD EPYC, Intel Xeon).", "HSE06 single point, 4 runs (173 atoms): 687 to 966 s each on 16 vCPUs (AMD EPYC, Intel Xeon)."]}